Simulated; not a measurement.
{"formula": "Sr2Ag9In3", "space_group": "Cmcm", "property": "Bader charges", "method": {"name": "r²SCAN, with Bader's analysis of the density", "program": "our DFT code", "known_error": "In our tests on over 100 crystals, our DFT code's and VASP's mean charges of an element differed by 0.01 e in the median, and by about 0.3 e at most, in perchlorates, where our DFT code's match a calculation with all the electrons."}, "notes": ["Sites are numbered by element in the order of the structure's list, and are given only where an element's atoms differ by 0.05 e or more.", "A Bader charge is not an oxidation state: in a salt it's usually smaller, and in an alloy it also counts how the atoms share the space.", "Our own script averages the atoms' charges, and gives any maximum of the density on a bond between two like atoms of a non-metal or metalloid to those atoms.", "Electrons between the atoms, as in an electride, count as an atom's unless the density has a maximum there."], "structure": {"cell": {"a": 14.358, "b": 8.602, "c": 9.853}, "sites": [["Sr", "8g", 0.1539, 0.1698, 0.25], ["Ag", "4c", 0, 0.8454, 0.25], ["Ag", "8f", 0, 0.3406, 0.0219], ["Ag", "8g", 0.0961, 0.5455, 0.25], ["Ag", "16h", 0.164, 0.1819, 0.5898], ["In", "4a", 0, 0, 0], ["In", "8e", 0.3141, 0, 0]], "relaxed_in": "r²SCAN", "starting_structure": "a calculated one from the Alexandria database"}, "values": {"mean_charges_e": {"Sr": 1.4, "Ag": -0.35, "In": 0.11}, "charges_of_unlike_sites_e": {"Ag1": -0.28, "Ag2": -0.29, "Ag3": -0.3, "Ag4": -0.42, "In1": 0.02, "In2": 0.15}, "mean_basin_volumes_Å3": {"Sr": 19.6, "Ag": 21.9, "In": 22.6}}, "ground_state": {"method": "r²SCAN", "program": "our DFT code", "energy_above_hull_meV_per_atom": 16, "magnetic_order": "none"}, "run_times": {"this_property": ["Our DFT code, r²SCAN single point with Bader charges (28 atoms, 144 k-points): 24 s on 16 vCPUs (AMD EPYC)."]}}